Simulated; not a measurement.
{"formula": "Fr2KPdF6", "space_group": "I4/mmm", "property": "band gap", "method": {"name": "HSE06, without phonons or spin–orbit coupling", "program": "dft", "known_error": "In our one test on a magnet of a 4d or 5d metal HSE06's gap was about 2 eV wider than the measured one, and in 44 magnetic insulators of 3d metals it missed by 0.7 eV on average."}, "notes": ["Whether the gap is direct is judged in the zone of the magnetic cell, which is twice as large as the crystal's primitive cell and folds its bands.", "Excitations within a partly filled d shell can absorb light far below this gap.", "Spin–orbit coupling, which is left out, may change this gap.", "The remaining notes are on the crystal's structure and ground state.", "Rough estimates, from structures that learned potentials relaxed, put some other structures of this formula higher, and DFT didn't calculate them.", "Nearly all the compounds of Fr from which the hull is built are copies of like elements' compounds, so a missing competing phase is likelier than usual.", "r²SCAN can choose the wrong magnetic order, or give one to a crystal that really has none."], "structure": {"cell": {"a": 6.434, "c": 9.513}, "sites": [["Fr", "4d", 0, 0.5, 0.25], ["K", "2a", 0, 0, 0], ["Pd", "2b", 0, 0, 0.5], ["F", "4e", 0, 0, 0.2693], ["F", "8h", 0.2835, 0.2835, 0]], "relaxed_in": "r²SCAN", "starting_structure": "a guess, made by putting other elements into another crystal's structure, with its cell estimated from like compounds, by learned potentials and a fit to DFT's volumes"}, "values": {"band_gap_eV": 2.92, "gap_type": "indirect, but nearly direct", "least_direct_gap_eV": 2.93, "band_gap_with_spin_orbit_eV": null, "sizes_of_the_largest_moments_within_atomic_spheres_μB": {"Pd": 0.62, "F": 0.12}}, "ground_state": {"method": "r²SCAN", "program": "dft", "energy_above_hull_meV_per_atom": 0, "band_gap_eV": 1.15, "band_gap_with_spin_orbit_eV": 1.14, "magnetic_order": "antiferromagnetic"}, "notes_on_the_results": {"notes": ["HSE06 with spin–orbit coupling isn't set up here for magnets. The change that the coupling makes in r²SCAN would leave a gap of 2.91 eV, but what it does to this partly filled shell there needn't hold in HSE06."]}, "run_times": {"this_property": ["HSE06 single point with band energies (20 atoms, 15 k-points, bands at 3 k-points, spin-polarised): 35 s on 32 vCPUs (Intel Xeon)."]}}